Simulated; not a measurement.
{"fragment": "CHNCH", "formula": "C2H2N", "face": "Ir(111)", "about": "Part of a network of reactions for the thermal atomic layer deposition of Ir on itself. The slab was cut from the crystal at rev-vdW-DF2's lattice (a = 3.859 Å), and is 11.1 Å thick, with its lowest 67% of atoms held. In rev-vdW-DF2's tests of this slab with Cl, CO and an adatom, a finer k-mesh than the energies' moved an energy of adsorption by up to 0.02 eV (1.0%), a wider cell (where the site was the same) by 0.05 eV (2.3%), and more held layers by 0.06 eV (2.9%), where the percentages are of those energies' mean size.", "method": "Plane-wave PAW DFT. rev-vdW-DF2 made the structures and vibrations, from starts that learned potentials proposed, and r²SCAN+rVV10, optB88-vdW and RPBE are single points on those structures. optB88-vdW is close kin to rev-vdW-DF2, so their agreement shows little, and RPBE has no dispersion, so it binds large fragments too weakly. A star marks what is adsorbed. Each fragment is alone in its cell on a clean face, where a film that grows is crowded and rough. Energies are electronic, with no zero-point energy unless they say so. The slab is Ir96, with its lowest 64 atoms held, in a cell of 1.03 nm² by 27.5 Å, with a dipole correction. Its k-mesh is 2×2 shifted for structures and 3×3 shifted for energies, which are extrapolated from a Gaussian smearing of 0.2 eV. Each energy had a search for lower electronic states. rev-vdW-DF2's also tested for a magnet, and the other methods have spin only where it found one. Free molecules and solids were relaxed in rev-vdW-DF2 too, in cells and meshes of their own, and each method has one cutoff for them and the slab. Atoms count as bonded within 1.22 times the sum of their covalent radii plus 0.1 Å, and hollows of different stacking aren't told apart. Wavenumbers are with the slab held still, so by the reduced mass the stretch of a bond to one of its atoms is too low, by up to about half where that atom is much the lighter.", "search": "The learned potential PET-MAD relaxed 112 starts, which were made by docking it at random sites. It then tried 64 changes to the lowest. Another learned potential relaxed 144 more starts. DFT relaxed 5 of the proposed structures.", "known_errors": ["Against 9 binding energies of H, O and small molecules on Ru, Rh and Ir, derived from measurements, the mean absolute error was 0.33 eV (29% of the mean size) in rev-vdW-DF2, 0.49 (43%) in r²SCAN+rVV10, 0.33 (29%) in optB88-vdW and 0.29 (25%) in RPBE. In rev-vdW-DF2, all of them were too strong. RPBE's error is mostly that of NH₃ and two alkanes, which it binds too weakly or not at all. In rev-vdW-DF2, 7 differences between them of over 0.2 eV (0.61 on average) were 25% off, and 100% had the right sign. So rev-vdW-DF2 missed our pass mark (0.2 eV and 25%, with differences under 50% off and 85% right in sign). Trends between faces are barely tested. No measured case had a halogen, a precursor or a large ligand, or was on Mo or a compound.", "A random 75 early fragments were searched again, about three times as hard and from another seed. In rev-vdW-DF2 that found a state over 0.1 eV lower (3% of a mean formation energy) in 6 of them, by at most 0.8 eV. The larger ones among them had had about 50 to 65 starts on PET-MAD, where later ones have 112."], "formation_energy_eV": {"reaction": "2 CH4(g) + NH3(g) → CHNCH* + 4.5 H2(g)", "rev-vdW-DF2": 2.86, "r²SCAN+rVV10": 3.15, "optB88-vdW": 2.85, "RPBE": 3.88, "range": "1.03 eV, 32% of their mean size (0.30 eV without RPBE)", "signs": "agree"}, "in_rev-vdW-DF2": {"bonded": "C to 1 Ir; C to 2 Ir", "bonds_to_the_slab_Å": {"C1–Ir(s)": [2.0], "C4–Ir(s)": [2.12, 2.13]}, "own_bonds_Å": {"C1–H2": 1.1, "C1–N3": 1.29, "N3–C4": 1.38, "C4–H5": 1.1}, "bader_charge_e": -0.26, "bader_charges_e": {"C1": 0.51, "H2": 0.08, "N3": -1.1, "C4": 0.18, "H5": 0.06}, "work_function_eV": {"clean": 5.75, "with_it": 5.66}, "d_band_centre_of_the_bonded_atoms_when_clean_eV": -2.13, "largest_move_of_a_slab_atom_Å": 0.13, "wavenumbers_cm-1": "138 178 256 393 420 523 645 764 777 1001 1184 1215 1429 2960 3019", "poses_and_their_eV_above_it_on_the_structures_mesh": [["C to 1 Ir; C to 2 Ir", 0.0], ["C to 1 Ir (×2)", 0.07], ["C to 2 Ir (×2); N to 2 Ir", 0.07], ["C to 2 Ir (×2); N to 1 Ir", 0.24]], "structure_Å": "C1 0.00 0.00 2.10; H2 0.00 0.86 2.78; N3 0.00 -1.19 2.59; C4 0.01 -2.29 1.75; H5 0.01 -3.23 2.31; Ir(s) -0.01 0.22 0.11; Ir(s) -1.35 -2.24 0.11; Ir(s) 1.35 -2.24 0.11"}, "run_times": ["a search for a fragment's poses with the learned potential PET-MAD (101 atoms): 473 s on 16 vCPUs (AMD EPYC).", "relaxations with a learned potential, and not DFT (101 atoms): 15 s on one shared H100.", "rev-vdW-DF2 relaxation of a slab, 6 runs (96 to 101 atoms): 58 to 197 s each on 16 vCPUs (AMD EPYC).", "rev-vdW-DF2 single point on a slab, with a search for lower electronic states, 4 runs (96 to 101 atoms): 30 to 577 s each on 16 vCPUs (AMD EPYC).", "r²SCAN+rVV10 single point on a slab, with a search for lower electronic states, 2 runs (96 to 101 atoms): 206 to 332 s each on 16 vCPUs (AMD EPYC).", "optB88-vdW single point on a slab, with a search for lower electronic states, 2 runs (96 to 101 atoms): 52 to 96 s each on 16 vCPUs (AMD EPYC).", "RPBE single point on a slab, with a search for lower electronic states, 2 runs (96 to 101 atoms): 39 to 80 s each on 16 vCPUs (AMD EPYC).", "rev-vdW-DF2 force constants of an adsorbate by finite differences in the DFT code (101 atoms): 1,048 s on 16 vCPUs (AMD EPYC)."]}